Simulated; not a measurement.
{"material": "amorphous ZrO₂ on monolayer MoSe₂", "family": "amorphous insulators on monolayer channels", "design": {"channel": "MoSe2", "host": "Zr", "guest": null, "share": 0.3, "nitrogen": 0}, "what": "one periodic stack of amorphous ZrO₂ and monolayer MoSe₂, with two interfaces", "formula": "Mo12Zr39H8O82Se24", "method": "A stack is periodic, with one perfect trigonal prismatic sheet of 12 formula units between the two faces of a film of the insulator. The film was melted and quenched alone by the learned potential PET-MAD, with every mass set to 25 u, and four hydrogens on each face, which extra anions balance (two H₂O in an oxide). Restraints kept it within 21 Å, the anions apart, and each hydrogen on an anion near its face. That potential, with D3's dispersion, laid the sheet on the film and set the stack's height. Then r²SCAN+rVV10 relaxed its atoms for up to about eight steps at Γ, and r²SCAN at one other k-point lined up the sheet and the film's middle by the potentials at their atoms. The insulator's edges are medians over 6 cells of the glass alone, which PET-MAD quenched and r²SCAN relaxed. They are from PBE0 with 1/ε∞ of exact exchange, in one snapshot of PET-MAD's zero-point and 300 K vibrations. The sheet is cut from the 2H crystal, as r²SCAN+rVV10 relaxes that. Its edges are the free sheet's in HSE06, each moved as spin–orbit coupling moves r²SCAN's. The code is our DFT code, but for the crystal, the spin–orbit shifts and the glass's ε∞, which are VASP's.", "check_against_measurements": {"summary": "This method failed its check, against 20 barriers for holes by photoemission on MoS₂ and WS₂ of one or more layers. A change of insulator was 1.31 eV off (root mean square), where 0.5 was allowed and predicting no change gives 1.28. The values were 1.0 eV off, and the worst, one each of TiO₂ and ZnO, 2.5 eV. Three changes of channel on silica were 0.95 eV off, against 0.57. Six conduction edges by internal photoemission were from 0.4 eV too low to 1.4 eV too high. These figures are from before hydrogen was tethered to the anions in the melt. The channel's gap, which the barrier for electrons subtracts, is unchecked, as are the density, the permittivity and the bonds.", "properties": {}}, "caveats": ["The barriers rest on the dipoles of the film's faces, which the potential and the assumed amount of hydrogen set, and the standard errors leave that out. The potential feels no long-range field, and nothing keeps a film unpolarised. So a stack's barriers are for the film's middle, between faces whose own can differ by 2 eV. An insulator that is grown on a sheet may meet it quite differently, and its screening of the sheet's gap isn't included.", "A stack has a gap if r²SCAN gives it over 0.3 eV at its one k-point. The others are averaged in, and the mean is unsound if they are the majority.", "By our own rule, a cell is partly crystallised if its cations' strongest Bragg peak is over half a perfect crystal's. Glassy ones have 0.15 to 0.4 of it, and some lie between.", "The hybrid's gaps of these glasses can miss those of real films by about 2 eV either way. Silica's is 9.9 eV against a measured 8.9 (Afanas'ev and Stesmans, 2000).", "The quick quench leaves defects in some films, such as molecules of water, or silicon with under four anions."], "this_stack": {"electron_barrier_ev": 1.384, "hole_barrier_ev": 2.265, "r2scan_gap_at_one_k_point_ev": 1.998}, "mean_of_all_stacks": {"electron_barrier_ev": 1.47, "hole_barrier_ev": 2.178, "percent_with_a_gap": 100.0}, "partly_crystallised": false, "strongest_bragg_peak_of_the_cations": 0.353, "closest_pair_across_without_hydrogen": {"atoms": "Se–O", "angstrom": 2.82}, "hydrogens_on_no_anion": 0, "oxygens_with_two_or_more_hydrogens": 0, "quench_ps": 13.8, "structure_from_learned_potential": {"lattice_angstrom": [[11.46, 0.0, 0.0], [-5.73, 9.924, 0.0], [0.0, 0.0, 24.165]], "sites_fractional": [["Mo", 0.1553, 0.6582, 0.0687], ["Se", 0.8226, 0.324, 0.9994], ["Se", 0.8224, 0.3246, 0.1365], ["Mo", 0.3216, 0.9915, 0.0682], ["Se", 0.99, 0.6585, 0.9993], ["Se", 0.9879, 0.6587, 0.1362], ["Mo", 0.1561, 0.1576, 0.0677], ["Se", 0.8218, 0.8241, 0.9987], ["Se", 0.8239, 0.8266, 0.1359], ["Mo", 0.3217, 0.4905, 0.0697], ["Se", 0.9895, 0.1582, 0.9992], ["Se", 0.9894, 0.1572, 0.1361], ["Mo", 0.4888, 0.8251, 0.0694], ["Se", 0.1564, 0.4917, 0.0004], ["Se", 0.1543, 0.4906, 0.1375], ["Mo", 0.4887, 0.3241, 0.0678], ["Se", 0.1562, 0.9919, 0.9988], ["Se", 0.1552, 0.9917, 0.1364], ["Mo", 0.6569, 0.6586, 0.0681], ["Se", 0.323, 0.3262, 0.9999], ["Se", 0.322, 0.3229, 0.137], ["Mo", 0.8233, 0.9914, 0.0675], ["Se", 0.4871, 0.6577, 0.0024], ["Se", 0.4903, 0.6581, 0.1376], ["Mo", 0.6555, 0.158, 0.068], ["Se", 0.3224, 0.8244, 0.0003], ["Se", 0.3219, 0.8257, 0.1371], ["Mo", 0.823, 0.4912, 0.0675], ["Se", 0.4888, 0.1578, 0.9994], ["Se", 0.4888, 0.1581, 0.1364], ["Mo", 0.9895, 0.8259, 0.0675], ["Se", 0.6562, 0.4923, 0.9992], ["Se", 0.6561, 0.4896, 0.1351], ["Mo", 0.9889, 0.324, 0.0683], ["Se", 0.6546, 0.99, 0.9998], ["Se", 0.6576, 0.9925, 0.1367], ["O", 0.1083, 0.8358, 0.8302], ["O", 0.0053, 0.381, 0.5524], ["O", 0.2402, 0.0146, 0.6993], ["O", 0.2592, 0.5445, 0.4652], ["O", 0.7624, 0.011, 0.3496], ["O", 0.4953, 0.7412, 0.5489], ["O", 0.2348, 0.2693, 0.6331], ["Zr", 0.9621, 0.6696, 0.7912], ["Zr", 0.4117, 0.5563, 0.7341], ["O", 0.8073, 0.6349, 0.838], ["O", 0.2337, 0.0248, 0.5835], ["O", 0.8579, 0.8452, 0.4057], ["O", 0.6967, 0.1388, 0.4996], ["O", 0.5917, 0.8291, 0.4367], ["Zr", 0.4585, 0.3723, 0.6459], ["O", 0.4746, 0.5681, 0.6529], ["Zr", 0.5884, 0.9306, 0.5109], ["Zr", 0.7469, 0.109, 0.6693], ["O", 0.4057, 0.1942, 0.4924], ["O", 0.4954, 0.2341, 0.6997], ["O", 0.6609, 0.1451, 0.2717], ["Zr", 0.1243, 0.3813, 0.6337], ["O", 0.9733, 0.2119, 0.4726], ["O", 0.2598, 0.3296, 0.3809], ["Zr", 0.3393, 0.9526, 0.4063], ["O", 0.7303, 0.7101, 0.5041], ["O", 0.2623, 0.5103, 0.5843], ["O", 0.1605, 0.6972, 0.5234], ["O", 0.0091, 0.2834, 0.2648], ["Zr", 0.1249, 0.3725, 0.4339], ["Zr", 0.2137, 0.678, 0.68], ["Zr", 0.8374, 0.4529, 0.649], ["O", 0.2176, 0.4925, 0.7039], ["Zr", 0.5579, 0.7661, 0.6311], ["Zr", 0.903, 0.046, 0.4201], ["Zr", 0.5878, 0.2202, 0.5354], ["O", 0.9373, 0.2045, 0.6327], ["O", 0.711, 0.9816, 0.589], ["O", 0.1646, 0.6933, 0.2612], ["Zr", 0.8744, 0.1796, 0.547], ["O", 0.632, 0.633, 0.737], ["Zr", 0.8585, 0.8886, 0.5606], ["Zr", 0.561, 0.5311, 0.3007], ["O", 0.8901, 0.8314, 0.7588], ["O", 0.1554, 0.7466, 0.7395], ["O", 0.5058, 0.4656, 0.8221], ["Zr", 0.8011, 0.7291, 0.6903], ["Zr", 0.3759, 0.5272, 0.5212], ["O", 0.6509, 0.2872, 0.8065], ["O", 0.4231, 0.7435, 0.695], ["O", 0.0771, 0.0531, 0.4389], ["O", 0.4258, 0.9315, 0.7874], ["O", 0.7784, 0.3046, 0.3551], ["O", 0.966, 0.442, 0.4416], ["O", 0.88, 0.6091, 0.7075], ["O", 0.4954, 0.4578, 0.5612], ["Zr", 0.2799, 0.8864, 0.5428], ["O", 0.3497, 0.7918, 0.3599], ["O", 0.8133, 0.3081, 0.7043], ["O", 0.6937, 0.8903, 0.6897], ["O", 0.95, 0.4902, 0.8012], ["O", 0.7402, 0.2579, 0.5992], ["O", 0.0301, 0.1058, 0.7221], ["O", 0.1417, 0.8192, 0.3811], ["Zr", 0.1866, 0.3632, 0.3094], ["O", 0.5905, 0.6699, 0.8965], ["Zr", 0.2605, 0.9437, 0.7807], ["O", 0.9243, 0.2089, 0.8284], ["Zr", 0.6616, 0.6821, 0.4212], ["O", 0.799, 0.9784, 0.496], ["Zr", 0.8504, 0.2008, 0.314], ["O", 0.9987, 0.2205, 0.3687], ["Zr", 0.0155, 0.834, 0.4408], ["O", 0.3659, 0.4644, 0.2764], ["O", 0.2518, 0.3091, 0.4901], ["O", 0.0196, 0.0941, 0.5628], ["O", 0.481, 0.0138, 0.5669], ["Zr", 0.6721, 0.6879, 0.8208], ["O", 0.0014, 0.8739, 0.522], ["O", 0.1552, 0.4918, 0.3532], ["Zr", 0.5562, 0.8659, 0.362], ["O", 0.7135, 0.7263, 0.6088], ["O", 0.3694, 0.1329, 0.3743], ["O", 0.594, 0.326, 0.4082], ["Zr", 0.4105, 0.0602, 0.6487], ["O", 0.9466, 0.894, 0.6393], ["Zr", 0.1508, 0.6637, 0.3392], ["O", 0.7031, 0.568, 0.3708], ["Zr", 0.5605, 0.8855, 0.7596], ["O", 0.0444, 0.5208, 0.6462], ["O", 0.2171, 0.9531, 0.4731], ["O", 0.9369, 0.5758, 0.3432], ["O", 0.712, 0.4113, 0.5031], ["Zr", 0.5664, 0.2166, 0.3383], ["Zr", 0.4017, 0.3043, 0.4291], ["Zr", 0.9905, 0.5357, 0.5179], ["O", 0.5667, 0.6952, 0.3461], ["O", 0.4724, 0.694, 0.7945], ["Zr", 0.8205, 0.2986, 0.7876], ["O", 0.7102, 0.8846, 0.8112], ["O", 0.6728, 0.4832, 0.638], ["O", 0.7545, 0.0909, 0.7541], ["O", 0.5457, 0.0166, 0.6803], ["Zr", 0.1779, 0.1031, 0.5172], ["O", 0.884, 0.573, 0.5775], ["O", 0.3378, 0.1327, 0.81], ["O", 0.6924, 0.6492, 0.2468], ["O", 0.4787, 0.2294, 0.5993], ["Zr", 0.6971, 0.5539, 0.5533], ["Zr", 0.1136, 0.0694, 0.6598], ["Zr", 0.8014, 0.4599, 0.4109], ["O", 0.2811, 0.834, 0.627], ["O", 0.4982, 0.5075, 0.4498], ["O", 0.3951, 0.3738, 0.7266], ["Zr", 0.4862, 0.2903, 0.7791], ["O", 0.9133, 0.635, 0.4578], ["O", 0.4118, 0.9033, 0.4744], ["O", 0.5343, 0.0347, 0.3733], ["Zr", 0.9028, 0.0232, 0.7872], ["O", 0.0057, 0.0213, 0.8514], ["O", 0.5453, 0.3502, 0.2933], ["H", 0.1389, 0.6924, 0.2234], ["H", 0.719, 0.6234, 0.2133], ["H", 0.6418, 0.139, 0.2326], ["H", 0.8954, 0.6189, 0.3236], ["H", 0.4807, 0.4605, 0.8606], ["H", 0.5225, 0.6955, 0.8944], ["H", 0.0455, 0.9638, 0.8531], ["H", 0.9942, 0.2493, 0.8557]]}, "structure_after_r2scan": {"lattice_angstrom": [[11.46, 0.0, 0.0], [-5.73, 9.924, 0.0], [0.0, 0.0, 24.165]], "sites_fractional": [["Mo", 0.1272, 0.641, 0.0629], ["Se", 0.7942, 0.3076, 0.9933], ["Se", 0.7934, 0.3077, 0.1312], ["Mo", 0.2935, 0.9744, 0.0623], ["Se", 0.9612, 0.6412, 0.9935], ["Se", 0.9597, 0.6412, 0.1311], ["Mo", 0.1269, 0.1407, 0.0622], ["Se", 0.7938, 0.8073, 0.9933], ["Se", 0.7948, 0.8096, 0.1306], ["Mo", 0.2925, 0.4735, 0.0643], ["Se", 0.9609, 0.1417, 0.9933], ["Se", 0.9603, 0.1403, 0.131], ["Mo", 0.4597, 0.8077, 0.0636], ["Se", 0.1278, 0.4744, 0.9944], ["Se", 0.1257, 0.4738, 0.1324], ["Mo", 0.46, 0.3073, 0.0622], ["Se", 0.1272, 0.9745, 0.9931], ["Se", 0.127, 0.9743, 0.1311], ["Mo", 0.6271, 0.6417, 0.0626], ["Se", 0.2935, 0.3088, 0.994], ["Se", 0.2932, 0.3057, 0.1318], ["Mo", 0.7942, 0.9747, 0.0618], ["Se", 0.457, 0.6396, 0.9961], ["Se", 0.461, 0.6413, 0.1326], ["Mo", 0.6271, 0.1411, 0.0622], ["Se", 0.2938, 0.8071, 0.9939], ["Se", 0.2935, 0.8088, 0.1316], ["Mo", 0.7938, 0.4741, 0.062], ["Se", 0.4603, 0.141, 0.9933], ["Se", 0.4604, 0.1409, 0.131], ["Mo", 0.9608, 0.8083, 0.0621], ["Se", 0.6268, 0.4754, 0.9933], ["Se", 0.6266, 0.4732, 0.1302], ["Mo", 0.9603, 0.3075, 0.0628], ["Se", 0.6257, 0.973, 0.9936], ["Se", 0.6285, 0.9754, 0.1312], ["O", 0.1151, 0.841, 0.8319], ["O", 0.012, 0.3851, 0.5543], ["O", 0.2486, 0.0203, 0.7007], ["O", 0.2682, 0.5489, 0.4662], ["O", 0.7706, 0.0169, 0.3517], ["O", 0.5036, 0.7467, 0.5505], ["O", 0.2426, 0.2743, 0.6344], ["Zr", 0.969, 0.6739, 0.7933], ["Zr", 0.4194, 0.5618, 0.7354], ["O", 0.8134, 0.6373, 0.8392], ["O", 0.2411, 0.0307, 0.5853], ["O", 0.8661, 0.8502, 0.4076], ["O", 0.7043, 0.1433, 0.502], ["O", 0.5986, 0.8337, 0.4372], ["Zr", 0.4656, 0.3777, 0.6471], ["O", 0.4817, 0.574, 0.6541], ["Zr", 0.5964, 0.9351, 0.5122], ["Zr", 0.757, 0.1193, 0.6704], ["O", 0.4149, 0.1996, 0.494], ["O", 0.5029, 0.2393, 0.7019], ["O", 0.6671, 0.1457, 0.274], ["Zr", 0.1314, 0.3871, 0.6346], ["O", 0.9796, 0.2178, 0.4733], ["O", 0.2709, 0.3342, 0.3818], ["Zr", 0.3477, 0.9575, 0.4085], ["O", 0.7377, 0.7155, 0.5057], ["O", 0.2705, 0.5141, 0.585], ["O", 0.1683, 0.7018, 0.526], ["O", 0.0201, 0.2882, 0.2665], ["Zr", 0.1356, 0.3761, 0.4348], ["Zr", 0.2211, 0.6842, 0.6815], ["Zr", 0.845, 0.4596, 0.6515], ["O", 0.2256, 0.4983, 0.7045], ["Zr", 0.5664, 0.7732, 0.6331], ["Zr", 0.9104, 0.0514, 0.4212], ["Zr", 0.5956, 0.2248, 0.5373], ["O", 0.9467, 0.2088, 0.6346], ["O", 0.7201, 0.986, 0.5906], ["O", 0.1712, 0.691, 0.264], ["Zr", 0.8826, 0.1827, 0.5483], ["O", 0.6398, 0.6366, 0.7381], ["Zr", 0.8653, 0.8928, 0.5619], ["Zr", 0.5733, 0.5365, 0.3009], ["O", 0.895, 0.8359, 0.7614], ["O", 0.1615, 0.7533, 0.7404], ["O", 0.5125, 0.4727, 0.8234], ["Zr", 0.8089, 0.7368, 0.6919], ["Zr", 0.3862, 0.5353, 0.5224], ["O", 0.6582, 0.2936, 0.8081], ["O", 0.4303, 0.7497, 0.6966], ["O", 0.085, 0.058, 0.4406], ["O", 0.4333, 0.937, 0.7892], ["O", 0.7882, 0.3098, 0.3563], ["O", 0.9775, 0.4504, 0.4424], ["O", 0.8869, 0.6154, 0.7095], ["O", 0.5032, 0.4626, 0.5625], ["Zr", 0.2876, 0.8916, 0.5452], ["O", 0.3576, 0.7975, 0.3608], ["O", 0.8233, 0.3155, 0.7068], ["O", 0.702, 0.8932, 0.6917], ["O", 0.9578, 0.495, 0.8032], ["O", 0.747, 0.2614, 0.6024], ["O", 0.0397, 0.1093, 0.7243], ["O", 0.1496, 0.8218, 0.3845], ["Zr", 0.1984, 0.3677, 0.3099], ["O", 0.5984, 0.6793, 0.8961], ["Zr", 0.2676, 0.9486, 0.7826], ["O", 0.9327, 0.2148, 0.8308], ["Zr", 0.6695, 0.6879, 0.4222], ["O", 0.8063, 0.9832, 0.4974], ["Zr", 0.8601, 0.2061, 0.3148], ["O", 0.0085, 0.224, 0.3696], ["Zr", 0.0234, 0.8389, 0.443], ["O", 0.3776, 0.4703, 0.2776], ["O", 0.2601, 0.3139, 0.4905], ["O", 0.0265, 0.0994, 0.5634], ["O", 0.4889, 0.0183, 0.5689], ["Zr", 0.6821, 0.6953, 0.8212], ["O", 0.0098, 0.879, 0.5241], ["O", 0.1659, 0.4949, 0.3549], ["Zr", 0.5641, 0.8702, 0.3621], ["O", 0.7202, 0.731, 0.6102], ["O", 0.3791, 0.1376, 0.3762], ["O", 0.6043, 0.3308, 0.4095], ["Zr", 0.4202, 0.0663, 0.6508], ["O", 0.9542, 0.8996, 0.6406], ["Zr", 0.1584, 0.6655, 0.3426], ["O", 0.7109, 0.5729, 0.3721], ["Zr", 0.5693, 0.8933, 0.7607], ["O", 0.0519, 0.527, 0.6478], ["O", 0.2248, 0.9583, 0.4752], ["O", 0.9449, 0.5812, 0.3441], ["O", 0.7195, 0.4148, 0.5052], ["Zr", 0.5752, 0.2197, 0.3399], ["Zr", 0.4116, 0.3096, 0.4303], ["Zr", 0.9984, 0.5405, 0.5193], ["O", 0.577, 0.7007, 0.3464], ["O", 0.4832, 0.7015, 0.7951], ["Zr", 0.8276, 0.3035, 0.7904], ["O", 0.7193, 0.8921, 0.8124], ["O", 0.68, 0.4888, 0.6396], ["O", 0.7637, 0.0974, 0.7552], ["O", 0.5549, 0.0203, 0.6816], ["Zr", 0.1861, 0.1086, 0.5186], ["O", 0.8908, 0.5767, 0.579], ["O", 0.3442, 0.1379, 0.8108], ["O", 0.71, 0.6433, 0.2465], ["O", 0.4867, 0.2342, 0.6012], ["Zr", 0.7048, 0.559, 0.5549], ["Zr", 0.1225, 0.0748, 0.6611], ["Zr", 0.8103, 0.465, 0.4117], ["O", 0.2891, 0.8406, 0.629], ["O", 0.508, 0.5129, 0.4512], ["O", 0.4023, 0.3794, 0.7278], ["Zr", 0.4932, 0.2972, 0.7813], ["O", 0.9199, 0.6391, 0.4598], ["O", 0.4192, 0.9078, 0.4765], ["O", 0.5427, 0.0388, 0.3763], ["Zr", 0.912, 0.0307, 0.7894], ["O", 0.0129, 0.0257, 0.8539], ["O", 0.5504, 0.3527, 0.2966], ["H", 0.1211, 0.6708, 0.2301], ["H", 0.7325, 0.6163, 0.2123], ["H", 0.6524, 0.1479, 0.2348], ["H", 0.9032, 0.6228, 0.3234], ["H", 0.4907, 0.4706, 0.8623], ["H", 0.5264, 0.6993, 0.8921], ["H", 0.0532, 0.9685, 0.856], ["H", 0.9962, 0.2506, 0.8608]]}, "definitions": "The barrier for holes is the channel's valence edge less the insulator's, and that for electrons is the insulator's conduction edge less the channel's. By our own rule, the glass's valence edge passes over one filled level for every 20 anions, which in oxides usually puts it 0.2 to 0.7 eV under the highest, and with nitrogen can put it further. Its conduction edge passes over up to as many empty levels that are spread over fewer than ten atoms.", "run_times": ["r²SCAN and HSE06 on the channel in our DFT code, 2 runs (3 to 12 atoms): 10 to 58 s each on 16 vCPUs (AMD EPYC).", "melt, quench and vibrations of the glass with PET-MAD, 6 runs (99 atoms): 888 to 1,535 s each on 4 vCPUs (AMD EPYC, Intel Xeon).", "r²SCAN relaxation of the glass in our DFT code, 6 runs (99 atoms): 70 to 394 s each on 16 vCPUs (AMD EPYC, Intel Xeon).", "levels of the glass in our DFT code, once with HSE06 and twice with dielectric-dependent PBE0, 6 runs (99 atoms): 195 to 486 s each on 16 vCPUs (AMD EPYC, Intel Xeon).", "melt and quench of the film with PET-MAD, 16 runs (129 atoms): 1,413 to 2,103 s each on 4 vCPUs (AMD EPYC).", "relaxation of the sheet on the film with PET-MAD and D3, 16 runs (165 atoms): 474 to 759 s each on 4 vCPUs (AMD EPYC).", "r²SCAN+rVV10 relaxation of the stack in our DFT code, 16 runs (165 atoms): 70 to 221 s each on 16 vCPUs (AMD EPYC)."]}